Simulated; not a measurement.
{"formula": "Ca3TeO6", "space_group": "P2_1/c", "property": "point defect", "of": {"defect": "Te vacancy"}, "method": {"name": "r²SCAN supercell at one k-point, searched from several starting structures in PBEsol, corrected for its size, and set against HSE06's band edges", "program": "VASP 6.6.1, with our DFT code for the band edges and the permittivity, and pydefect 0.10.1 for the correction", "known_error": "This sort of defect wasn't checked systematically, but donors' levels deeper than 0.1 eV were 0.4 eV from measured ones on average, and anion vacancies' 0.6 eV; formation energies were 0.5 eV off for Schottky and Frenkel pairs, nearly all in halides, and a like calculation of neutral oxygen vacancies was 0.8 eV off."}, "notes": ["Charges from +4 to −6 were calculated, in a supercell of 80 atoms whose images lie 11.1 Å apart. There, at one mean-value k-point, away from Γ, VASP relaxed 96 defect structures with PBEsol, and then, with r²SCAN, the best at each charge that the defect held. A relaxation stops, often at its first step in the second functional, once it is predicted to gain under 4 meV more in the first or 8 meV in the second, and that gain is counted. One that runs out of steps may have up to 50 meV left. The size correction (after Kumagai and Oba) uses a static permittivity of 11.5 to 17.8 by axis.", "Each charge's spin was chosen at a k-point that splits degenerate levels, and in PBEsol unless another came close there, so a higher one may be the true one. Only the nearest neighbours are listed, so longer bonds may be left out.", "The remaining notes are on the crystal's structure and ground state.", "The gap in r²SCAN is typically 20 to 30% too narrow, by our tests."], "caution": "Some of these results are doubtful; see the notes after them.", "structure": {"cell": {"a": 5.566, "b": 5.812, "c": 9.742, "beta": 124.55}, "sites": [["Ca", "2a", 0, 0, 0], ["Ca", "4e", 0.2288, 0.0549, 0.745], ["Te", "2d", 0.5, 0, 0.5], ["O", "4e", 0.1689, 0.1784, 0.4505], ["O", "4e", 0.26, 0.7258, 0.43], ["O", "4e", 0.3885, 0.0542, 0.2752]], "relaxed_in": "r²SCAN", "starting_structure": "a calculated one from the Materials Project"}, "values": {"stable_charges": null, "transition_levels": null, "formation_energy_with_fermi_level_at_valence_band_top_eV": null, "formation_energy_with_fermi_level_in_mid_gap_eV": null}, "ground_state": {"method": "r²SCAN", "program": "our DFT code", "energy_above_hull_meV_per_atom": 0, "magnetic_order": "none"}, "notes_on_the_results": {"notes": ["The band edges are HSE06's, by our DFT code, 5.5 eV apart. Aligned by the mean electrostatic potential, HSE06's valence-band top lies 0.82 eV below r²SCAN's, and its conduction-band bottom 0.32 eV above r²SCAN's, whose gap is 4.31 eV with the supercell's settings. These values leave out spin–orbit coupling, which hardly changes the ground state's gap. Unless it is said below, a deep level stays put while those edges move, so its depth changes by that edge's shift.", "The defect's levels aren't settled, since at a charge of 0 a run didn't finish or didn't settle.", "The study goes on without counting those runs of the defect, so none of the numbers below is settled. As the Fermi level rises through the gap, the defect's charge goes from +4 to +3, then +2, then +1, then 0, then −2, then −4, then −5, then −6. (+4/+3) lies 0.52 eV above the valence-band top and 4.93 eV below the conduction-band bottom. (+3/+2) lies 1.64 eV above the valence-band top and 3.82 eV below the conduction-band bottom. (+2/+1) lies 1.82 eV above the valence-band top and 3.63 eV below the conduction-band bottom. (+1/0) lies 1.93 eV above the valence-band top and 3.52 eV below the conduction-band bottom. (0/−2) lies 2.32 eV above the valence-band top and 3.13 eV below the conduction-band bottom. It takes more than one electron at once, but there the charge −1 lies 0.01 eV higher, so near that a negative U isn't shown. (−2/−4) lies 3.17 eV above the valence-band top and 2.28 eV below the conduction-band bottom. It takes more than one electron at once (negative U), and there the charge −3 lies 0.24 eV higher. (−4/−5) lies 3.87 eV above the valence-band top and 1.58 eV below the conduction-band bottom. (−5/−6) lies 4.09 eV above the valence-band top and 1.37 eV below the conduction-band bottom.", "At a charge of −6, its 6 nearest O (at first 1.93 Å away) move about 0.3 Å outwards. At a charge of −5, with one unpaired electron and 90% of the atoms' spin on two O, its 6 nearest O (at first 1.93 Å away) move by 0.1 to 0.5 Å outwards. At a charge of −4, one Ca atom nearby moves 1.3 Å towards the site, and then has 4 O at 2.18 to 2.39 Å, while 2 other Ca atoms move 0.9 Å towards the site, and two O have formed a bond of 1.48 Å. At a charge of −2, one Ca atom nearby moves 1.4 Å towards the site, and then has 5 O at 2.16 to 2.53 Å, while one other Ca atom moves 0.8 Å towards the site, and 4 atoms have between them formed 2 O–O bonds of 1.49 Å. At a charge of 0, one O atom nearby moves 1.5 Å, and then has 2 O at 1.45 to 1.48 Å, while one other O atom moves 0.9 Å, and 5 atoms have between them formed 3 O–O bonds of 1.45 to 1.49 Å.", "Formation energy, not settled: 7.65 eV with the Fermi level in mid-gap (2.55 eV at the valence-band top and −5.32 eV at the conduction-band bottom), under the conditions of growth that favour the defect most, with a chemical potential, counted from the element at 0 K, of −3.56 eV for Te, in equilibrium with O₂ gas at 1000 K and 1 bar and solid CaO from the Materials Project. Under the conditions that favour it least, it costs 3.56 eV more. Where the energy is below zero, the defect would form until it had moved the Fermi level.", "At a charge of −4 the defect can capture a hole from the valence-band top, which frees 2.93 eV. Its luminescence isn't settled, since its levels aren't, so these numbers are only for information. The atoms then move, by 4.7 amu^½ Å in mass-weighted distance, and give 0.80 eV to phonons, so the emission peaks at 2.13 eV. Of that relaxation, 0.38 eV is the correction for the cell's size, mostly for the ions' polarisation beyond it. The motion and its forces are only those within the cell. By the forces that set off that motion, the phonons' mean energy is 42 meV, and so the Huang–Rhys factor is 19. That makes the band 0.43 eV wide at half its height in the cold, and 0.53 eV at 300 K. The two states' parabolas cross 1.4 eV up, which is the classical barrier to capture without light. Any error in HSE06's gap passes into these energies. This capture is at the level (−3/−4), 2.93 eV above the valence-band top and 2.52 eV below the conduction-band bottom. That isn't among the levels above, since the state at a charge of −3 misses being stable by 0.24 eV where it comes nearest. In that state, with one unpaired electron and 65% of the atoms' spin on one O, one Ca atom nearby moves 1.2 Å towards the site, and then has 4 O at 2.14 to 2.42 Å, while one other Ca atom moves 0.8 Å towards the site, and two O have formed a bond of 1.48 Å.", "At a charge of +2, 0, −1, −2 and −4 at least one starting structure didn't settle, or rearranged the whole cell, and is left out. At a charge of −4 or above, the vacancy's holes can bond the anions around it in many ways. So further starting structures brought those anions together, or moved one towards the empty site. The most promising new structures, if any, were also relaxed in r²SCAN, and count where it finds them clearly lower. A still lower one isn't ruled out. The spin isn't settled, since with no unpaired electrons the charge of +4 lies only about 0.15 eV higher than with two. At a charge of −6 the correction for the cell's size is 7.9 eV. It takes the charge as a point, and hasn't been tested here at so high a charge, so what rests on that state is less sure than usual.", "Another form of this crystal is 2 meV per atom lower, so this one may be unstable to a distortion that this supercell can't hold."]}, "run_times": {"this_property": ["Our DFT code, r²SCAN single point (20 atoms, 36 k-points): 16 s on 4 vCPUs (AMD EPYC).", "Our DFT code, HSE06 single point with band energies (20 atoms, 24 k-points, bands at 5 k-points): 96 s on 16 vCPUs (AMD EPYC).", "Our DFT code, r²SCAN single point with band energies (20 atoms, 72 k-points, bands at 4 k-points): 18 s on 4 vCPUs (AMD EPYC).", "Our DFT code, r²SCAN DFPT Γ-point phonons, permittivity and Born charges with their ground state (20 atoms, 36 k-points, further k-points of its own for the field's response): 42 s on 16 vCPUs (AMD EPYC).", "pydefect, finite-size charge corrections, 111 runs: 1 to 4 s each on 4 vCPUs, summing to 4.0 min.", "Its runs, timed or not, include those on the perfect crystal, and any on an element, but not those behind its hull of competing phases."]}}